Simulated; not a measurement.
{"subject": "Segregation of C to the coincidence interface of Cu(111) with Al-terminated wurtzite AlN(0001)", "series": ["Guests at the coincidence interface of Cu(111) with Al-terminated wurtzite AlN(0001), in which the guest changes", "C at the interfaces of Cu (fcc), in which the other material or the faces that meet changes"], "method": "Plane-wave PAW r²SCAN, at a cutoff of 510 eV, with no spin–orbit coupling, zero-point energy or entropy. The periodic cell has 163 sites and one guest for every 0.72 nm² of the interface, 9.1 Å from its images. Its size is fixed, and its second interface, whose atoms are held, is 14.5 Å away across the Cu. The learned potential PET-MAD proposed forms at the interface from 68 starts. r²SCAN relaxed 7 of those forms, mostly the likeliest to be lowest. The perfect crystal, in a cell of 108 sites, was searched likewise. The starts had the guest both on sites and in holes, and an atom that it replaces goes to the perfect crystal. A guest beside a vacancy wasn't tried, and a large one may lie lower there. Nor was it tried on the sites of the AlN or inside that, where it may lie lower. Relaxations ran to 0.015 eV/Å, looser than the program's default, on 6 k-points with a Gaussian smearing of 0.25 eV. Each energy is a single point on 34 k-points, at a smearing of 0.15 eV, with a search for lower electronic states, extrapolated to no smearing. In those the program solves a few k-points and interpolates to the rest, which isn't its default, and the search's trials take a coarser mesh. The other cells' meshes are about as dense. The other methods are such single points on r²SCAN's lowest structures, scaled to their own volume of Cu: PBEsol (480 eV, lengths × 0.9964) and RPBE (480 eV, lengths × 1.0269). Neighbours are an element's atoms up to 1.25 times as far as its nearest. A segregation energy is a form's energy less that of the guest's lowest form in the perfect crystal, so a negative one means that the interface binds it. Whether the guest would dissolve or precipitate isn't tested.", "known_errors": "In our tests on 6 cases at interfaces, twice the area moved the lowest segregation energy by 0.04 eV on average (8% of the mean size, and at most 0.11 eV), and the change in the work of separation by 0.07 eV on average (8% of the mean size, and at most 0.18 eV). Harder searches on other potentials found a form over 0.05 eV lower, in the bulk or at the interface, in none of 20 random cases, and on the faces in 4 of 20. None of those tests had a compound wire or SiO2. ", "lab_check": "Too few measurements could be compared to pass or fail our segregation energies at interfaces. Against the only one, a loosely measured enthalpy at Al's interface with Al₂O₃, r²SCAN bound the guest too weakly, by 57% of the measured size.", "clean_interface": {"method": "r²SCAN", "surface_cells_of_wire_and_partner": [13, 9], "angle_between_their_shortest_lattice_vectors_deg": 13.9, "wire_strain_percent": 0, "partner_principal_strains_percent": [-2.2, -2.2], "wire_thickness_A": 14.5, "partner_thickness_A": 10.4, "wire_atoms_in_a_full_layer": 13, "wire_atoms_added_at_the_interface": 0, "wires_outer_layers": [{"atoms": 13, "spacing_from_the_partners_first_layer_A": 2.35}], "pairs_across_the_interface": {"Cu-Al": {"shortest_A": 2.49, "within_3.04_A": {"pairs_per_nm2": 26.4, "mean_A": 2.69}}, "Cu-N": {"shortest_A": 2.97}}, "work_of_separation_J_m2": 3.15, "work_of_parting_one_layer_within_the_wire_J_m2": 2.78, "found_by": "learned potentials' searches over translations and the number of the wire's atoms, with the lowest forms relaxed in r²SCAN. The orientation and termination were chosen, and the interface was kept sharp."}, "in_the_perfect_crystal": [{"form": "interstitial", "r²SCAN": {"nearest_site_of_the_clean_cell_A": 1.79, "guest_to_neighbours_A": {"Cu": [1.9, 1.9, 1.91, 1.91, 1.91, 1.91]}, "guest_Voronoi_volume_A3": 6.9, "largest_move_of_the_host_A": 0.12, "guest_Bader_charge_e": -1.01, "guest_Hirshfeld_moment_muB": 0.0}, "PBEsol": {"guest_Hirshfeld_moment_muB": 0.0}, "RPBE": {"guest_Hirshfeld_moment_muB": 0.0}}, {"form": "off its site, with one Cu site left empty 1.6 Å away", "r²SCAN": {"site_without_the_guest": {"neighbours": "12 Cu at a mean 2.53 Å", "Voronoi_volume_A3": 11.4}, "guest_off_that_site_A": 1.55, "guest_to_neighbours_A": {"Cu": [1.89, 1.89, 1.89, 1.89, 2.05]}, "guest_Voronoi_volume_A3": 9.7, "largest_move_of_the_host_A": 0.09, "guest_Bader_charge_e": -0.89, "guest_Hirshfeld_moment_muB": 0.0, "above_the_lowest_eV": 1.0}}], "at_the_interface": [{"form": "interstitial, 0.2 Å from the plane", "such_places_per_nm2": 4.17, "r²SCAN": {"nearest_site_of_the_clean_cell_A": 1.52, "guest_to_neighbours_A": {"Cu": [1.89, 1.92, 1.93], "Al": [2.12, 2.17, 2.24]}, "guest_Voronoi_volume_A3": 8.9, "largest_move_of_the_host_A": 0.39, "guest_Bader_charge_e": -1.71, "guest_Hirshfeld_moment_muB": 0.0, "segregation_energy_eV": -0.74}, "PBEsol": {"guest_Hirshfeld_moment_muB": 0.0}, "RPBE": {"guest_Hirshfeld_moment_muB": 0.0}}, {"form": "interstitial, 0.2 Å from the plane", "such_places_per_nm2": 4.17, "r²SCAN": {"nearest_site_of_the_clean_cell_A": 1.55, "guest_to_neighbours_A": {"Cu": [1.88, 1.9, 1.99], "Al": [2.08, 2.18, 2.32]}, "guest_Voronoi_volume_A3": 8.9, "largest_move_of_the_host_A": 0.53, "guest_Bader_charge_e": -1.69, "guest_Hirshfeld_moment_muB": 0.0, "segregation_energy_eV": -0.43}}, {"form": "interstitial, 2.1 Å from the plane", "such_places_per_nm2": 1.39, "r²SCAN": {"nearest_site_of_the_clean_cell_A": 1.75, "guest_to_neighbours_A": {"Cu": [1.91, 1.91, 1.91, 1.94, 1.94, 1.94]}, "guest_Voronoi_volume_A3": 7.1, "largest_move_of_the_host_A": 0.16, "guest_Bader_charge_e": -1.05, "guest_Hirshfeld_moment_muB": 0.0, "segregation_energy_eV": -0.37}}, {"form": "interstitial, 2.1 Å from the plane", "such_places_per_nm2": 4.17, "r²SCAN": {"nearest_site_of_the_clean_cell_A": 1.61, "guest_to_neighbours_A": {"Cu": [1.89, 1.9, 1.91, 1.91, 1.94, 1.96]}, "guest_Voronoi_volume_A3": 7.1, "largest_move_of_the_host_A": 0.29, "guest_Bader_charge_e": -1.04, "guest_Hirshfeld_moment_muB": 0.0, "segregation_energy_eV": -0.27}}, {"form": "interstitial, 2.1 Å from the plane", "such_places_per_nm2": 4.17, "r²SCAN": {"nearest_site_of_the_clean_cell_A": 1.62, "guest_to_neighbours_A": {"Cu": [1.89, 1.9, 1.91, 1.92, 1.94, 1.95]}, "guest_Voronoi_volume_A3": 7.1, "largest_move_of_the_host_A": 0.28, "guest_Bader_charge_e": -1.04, "guest_Hirshfeld_moment_muB": 0.0, "segregation_energy_eV": -0.25}}, {"form": "interstitial, 2.1 Å from the plane", "such_places_per_nm2": 4.17, "r²SCAN": {"nearest_site_of_the_clean_cell_A": 1.72, "guest_to_neighbours_A": {"Cu": [1.9, 1.91, 1.91, 1.92, 1.94, 1.95]}, "guest_Voronoi_volume_A3": 7.1, "largest_move_of_the_host_A": 0.18, "guest_Bader_charge_e": -1.01, "guest_Hirshfeld_moment_muB": 0.0, "segregation_energy_eV": -0.18}}], "lowest_form": {"segregation_energy_eV": {"r²SCAN": -0.74, "PBEsol": -0.57, "RPBE": -0.62}, "agreement": "The methods agree on the sign. In r²SCAN, PBEsol and RPBE the interface binds the guest. They span 0.17 eV, or 23% of the largest."}, "cohesion": {"method": "The cell is parted between its two materials by 13 Å of vacuum, with a dipole correction, and relaxed. The change in the work of separation is the guest's energy on the faces less that in its lowest form at the interface (Rice and Wang's measure), so a positive one strengthens it and a negative one embrittles it. This is ideal brittle parting, with no plasticity, and it matters only as far as the guest gathers there. r²SCAN relaxed 8 of the potential's forms on the faces. The two materials stay joined at the cell's second interface.", "lab_check": "This sort missed its lab check, of the sign of a guest's effect on adhesion. With the guest in the lowest form that counted on either face, r²SCAN (in some cases r²SCAN+rVV10) had the right sign in 12 of 13 cases where it lowers a measured adhesion, and in 6 of 11 where it raises one (3 of 11 before we found values on oxides' faces unsound, and stopped counting them). With the guest kept on the wire's face those were 9 of 13 and 9 of 11. Most of the measurements are loose, and a bare face can be far more reactive than a real one.", "doubts": ["Some of these results are doubtful; see the notes after them."], "with_the_guest_on_the_face_of_the_wire": {"form": "added, 0.7 Å beneath the outermost plane of the face of Cu", "r²SCAN": {"guest_to_neighbours_A": {"Cu": [1.87, 1.87, 1.87, 1.98, 1.98, 1.98]}, "guest_Voronoi_volume_A3": 7.2, "largest_move_of_the_host_A": 0.26, "guest_Bader_charge_e": -1.01, "guest_Hirshfeld_moment_muB": 0.0, "change_in_work_function_eV": 0.03, "segregation_energy_eV": -0.29}, "PBEsol": {"guest_Hirshfeld_moment_muB": 0.0}, "RPBE": {"guest_Hirshfeld_moment_muB": 0.0}, "change_in_work_of_separation_eV_per_guest": {"r²SCAN": 0.45, "PBEsol": 0.28, "RPBE": 0.41}, "at_this_coverage": {"r²SCAN": {"J_m2": 0.1, "percent_of_the_clean_work": 3.2}}, "agreement": "The methods agree on the sign. In r²SCAN, PBEsol and RPBE it raises the work of this parting, which isn't the easiest. They span 0.17 eV, or 38% of the largest."}, "with_the_guest_on_the_face_of_the_other_material": {"form": "added, 0.9 Å beyond the outermost plane of the face of AlN", "r²SCAN": {"guest_to_neighbours_A": {"N": [1.85], "Al": [1.95, 1.96, 1.96]}, "largest_move_of_the_host_A": 0.26, "guest_Bader_charge_e": -1.83, "guest_Hirshfeld_moment_muB": 0.0, "change_in_work_function_eV": -0.34, "segregation_energy_eV": -1.75}, "PBEsol": {"guest_Hirshfeld_moment_muB": 0.0}, "RPBE": {"guest_Hirshfeld_moment_muB": 0.0}, "change_in_work_of_separation_eV_per_guest": {"r²SCAN": -1.01, "PBEsol": -1.08, "RPBE": -1.03}, "at_this_coverage": {"r²SCAN": {"J_m2": -0.22, "percent_of_the_clean_work": -7.1}}, "agreement": "The methods agree on the sign. In r²SCAN, PBEsol and RPBE it lowers the work of separation of the interface. They span 0.07 eV, or 6% of the largest."}, "notes_on_the_results": {"doubts": ["In r²SCAN, PBEsol and RPBE, on the faces, the cell without the guest is magnetic, and the guest can change its moments.", "The clean Cu parts more easily within itself, so this isn't where the joint would break, and its own atoms may also gain by staying on the other face."]}}, "structure": {"about": "The lowest form at the interface, relaxed in r²SCAN, in Å, from the guest outwards. The interface is normal to z.", "cell": [[8.849, 2.19, 0.0], [-6.321, 6.569, 0.0], [0.0, 0.0, 24.834]], "atoms": "C 0.00 0.00 0.00; Cu 0.00 1.49 -1.17; Cu -1.28 -0.87 -1.14; Cu 1.33 -0.85 -1.11; Al -1.17 -1.03 1.45; Al 1.60 -0.35 1.42; Al -0.38 1.72 1.38; N 0.45 -1.64 2.14; N -1.71 0.63 2.11; N 1.31 1.37 2.09; Cu -2.54 1.36 -1.05; Cu 2.57 1.40 -1.03; Cu 0.02 -0.13 -3.16; Cu 0.03 -3.05 -1.04; Al 0.87 -3.29 1.42; Al -3.36 1.10 1.40; Al 2.55 2.56 1.39; Cu -1.27 3.58 -0.95; N -2.49 -2.29 1.98; Cu 1.31 3.58 -0.97; Cu -1.28 2.08 -3.14; Cu 1.30 2.07 -3.14; N 3.36 -0.84 1.98; Cu -3.79 -0.83 -1.02; Cu 3.82 -0.82 -0.94; Cu -2.52 -0.14 -3.13; Cu 2.58 -0.13 -3.11; Cu -2.52 -3.03 -1.00; Cu 2.54 -3.04 -0.95; Cu 1.29 -2.34 -3.11; N -0.82 3.50 1.97; Cu -1.26 -2.36 -3.12; Al 0.45 -1.58 4.00; Al -1.68 0.64 3.98; Al 1.29 1.36 3.96; Al 3.81 -2.55 1.37; N -1.25 -1.07 4.56; Al 4.66 0.37 1.36; N 1.72 -0.34 4.57; N -0.40 1.85 4.56; N -4.61 -0.12 2.03; N -3.77 2.80 2.04; Al -2.50 -2.29 3.91; Al 3.38 -0.83 3.90; Cu -5.03 1.36 -0.94; Cu -3.79 2.05 -3.10; Al -0.82 3.54 3.90; Cu -1.25 0.57 -5.18; Cu 1.30 0.56 -5.17; Cu 3.79 -2.32 -3.04; Cu 0.01 -1.63 -5.17; N 0.87 -3.28 4.58; N -3.36 1.12 4.57; N 2.56 2.58 4.57; Cu 0.02 2.74 -5.17; Cu -5.04 -0.12 -3.11; Cu 5.08 -0.13 -3.07; Cu 2.55 -1.63 -5.15; Cu -2.51 -1.63 -5.17; Al -4.61 -0.10 3.94; Al -3.78 2.82 3.94; Cu -2.53 2.77 -5.16; Cu 2.56 2.75 -5.17; Cu -3.77 0.57 -5.17; N 3.82 -2.53 4.52; Cu 3.83 0.56 -5.15; N 4.66 0.38 4.53; Cu -1.25 -3.84 -5.15; Al -1.25 -1.06 6.45; Al 1.71 -0.33 6.46; Al -0.40 1.87 6.46; Al 6.78 -1.83 1.37; N 0.45 -1.54 7.04; N -1.67 0.65 7.05; Al 0.86 -3.26 6.47; Cu -6.29 2.05 -3.10; N 1.29 1.38 7.07; N -6.72 2.06 2.04; Cu 0.03 1.25 -7.22; Al -3.36 1.14 6.46; Cu 5.07 -1.63 -5.11; Cu 1.28 -0.94 -7.22; Cu -1.25 -0.93 -7.23; Al 2.55 2.59 6.45; Cu 6.34 -2.36 -3.05; Cu -5.04 2.75 -5.16; Cu -2.51 1.26 -7.22; Cu 2.56 1.26 -7.21; N -2.51 -2.28 7.04; Cu 0.01 -3.13 -7.21; N 3.40 -0.82 7.07; Al 3.82 -2.51 6.43; Al 4.65 0.40 6.44; N -0.83 3.57 7.07; Al -6.72 2.08 3.94; Cu -1.24 3.45 -7.20; Cu 1.29 3.44 -7.22; Cu -3.77 -0.93 -7.22; Cu 3.82 -0.93 -7.20; Cu 2.54 -3.12 -7.22; N 6.76 -1.81 4.53; N -4.62 -0.08 7.07; N -3.76 2.85 7.07; Cu -5.04 1.26 -7.22; Al 0.44 -1.52 8.94; Al -1.66 0.66 8.94; Al 1.29 1.39 8.97; Cu 0.02 -0.24 -9.29; Al 6.76 -1.79 6.44; Cu -1.24 1.96 -9.27; Al -2.51 -2.25 8.94; Cu 1.29 1.95 -9.27; Cu 2.54 -0.23 -9.26; N -1.24 -1.04 9.47; Al 3.39 -0.80 8.97; Cu -2.50 -0.24 -9.29; Cu 6.34 -0.94 -7.20; Cu 1.28 -2.43 -9.27; Cu -1.24 -2.42 -9.28; Al -0.82 3.59 8.97; N 1.71 -0.31 9.55; N -0.40 1.88 9.55; N -6.73 2.10 7.07; Al -4.61 -0.06 8.97; N 0.86 -3.23 9.55; Al -3.77 2.86 8.97; N -3.34 1.15 9.55; Cu -3.77 1.95 -9.26; Cu 3.81 -2.42 -9.25; N 2.55 2.61 9.63; Cu -5.04 -0.24 -9.27; Cu 5.08 -0.23 -9.26; N 4.66 0.43 9.55; N 3.81 -2.50 9.65; Cu -6.30 1.95 -9.27; Al -6.72 2.13 8.97; Cu 1.25 0.50 -11.35; Cu -1.26 0.46 -11.37; Cu 6.35 -2.42 -9.26; Cu 0.03 -1.71 -11.37; Cu -0.10 1.24 11.44; Cu -1.24 -1.04 11.43; Cu 1.35 -0.89 11.46; Cu 0.03 2.67 -11.33; Cu 2.54 -1.71 -11.29; Cu -2.50 -1.75 -11.37; Cu 2.56 1.19 11.45; Cu -2.67 1.13 11.46; N 6.76 -1.76 9.55; Cu -2.52 2.63 -11.29; Cu 0.15 -3.17 11.44; Cu 2.55 2.65 -11.32; Cu 3.80 0.45 -11.33; Cu -3.79 0.42 -11.34; Cu 1.32 3.31 11.45; Cu -1.20 -3.91 -11.34; Cu -1.32 3.32 11.53; Cu -3.79 -1.18 11.44; Cu 3.87 -1.09 11.53; Cu 2.56 -3.15 11.53; Cu 5.11 -1.72 -11.29; Cu -5.08 1.14 11.45; Cu -5.02 2.64 -11.33; Cu 6.44 -1.17 11.46"}, "run_times": ["relaxations with the learned potential PET-MAD, which propose the guest's sites, 4 runs (108 to 163 atoms): 87 to 717 s each on 16 vCPUs (AMD EPYC, Intel Xeon).", "r²SCAN relaxation, 13 runs (108 to 164 atoms): 95 to 891 s each on 8 vCPUs (AMD EPYC, Intel Xeon).", "r²SCAN single point, with a search for lower electronic states, in the DFT code, 3 runs (108 to 109 atoms): 33 to 43 s each on one H200.", "PBEsol stresses of the perfect crystal, for its lattice, in the DFT code (1 atoms): 4 s on 16 vCPUs (AMD EPYC).", "PBEsol single point, with a search for lower electronic states, in the DFT code, 2 runs (109 to 163 atoms): 508 to 1,280 s each on 16 vCPUs (AMD EPYC).", "PBEsol single point, with a search for lower electronic states, in the DFT code (108 atoms): 22 s on one H200.", "RPBE stresses of the perfect crystal, for its lattice, in the DFT code (1 atoms): 5 s on 16 vCPUs (AMD EPYC).", "RPBE single point, with a search for lower electronic states, in the DFT code, 2 runs (109 to 163 atoms): 420 to 854 s each on 16 vCPUs (AMD EPYC, Intel Xeon).", "RPBE single point, with a search for lower electronic states, in the DFT code, 6 runs (108 to 164 atoms): 30 to 110 s each on one H100.", "r²SCAN single point, with a search for lower electronic states, in the DFT code, 7 runs (163 to 164 atoms): 959 to 2,773 s each on 16 vCPUs (Intel Xeon).", "PBEsol single point, with a search for lower electronic states, in the DFT code, 5 runs (163 to 164 atoms): 37 to 83 s each on one H100.", "r²SCAN relaxation, 12 runs (162 to 164 atoms): 26 to 64 s each on one H100.", "r²SCAN single point, with a search for lower electronic states, in the DFT code, 4 runs (163 to 164 atoms): 74 to 141 s each on one H100."]}